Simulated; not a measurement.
{"fragment": "N(CH3)2", "formula": "C2H6N", "covered_by": "O*, 12 in the cell, or 8.6 a nm²", "face": "Al₃Ta(110)", "about": "Part of a network of reactions for the thermal atomic layer deposition of Al3Ta on itself. The slab was cut from the crystal at rev-vdW-DF2's lattice (a = 3.846, c = 8.550 Å), and is 8.1 Å thick, with its lowest 57% of atoms held and Al outermost. In rev-vdW-DF2 it had the lowest surface energy of 23 endings of 9 low-index faces that aren't polar, each in its smallest cell, at chemical potentials midway between those of the film's equilibria with its two neighbouring solids. In rev-vdW-DF2's tests of this slab with Cl, CO and an adatom, a finer k-mesh than the energies' moved an energy of adsorption by up to 0.01 eV (0.7%), a wider cell (where the site was the same) by 0.01 eV (0.6%), and more held layers by 0.04 eV (2.3%), where the percentages are of those energies' mean size.", "method": "Plane-wave PAW DFT in our DFT code. rev-vdW-DF2 made the structures and vibrations, from starts that learned potentials proposed, and r²SCAN+rVV10, optB88-vdW and RPBE are single points on those structures. optB88-vdW is close kin to rev-vdW-DF2, so their agreement shows little. RPBE has no dispersion, so it binds large fragments too weakly, to the slab and to each other. A star marks what is adsorbed. Energies are electronic, with no zero-point energy unless they say so. PET-MAD ran with D3 dispersion. The slab is Al66Ta18, with its lowest 48 atoms held, in a cell of 1.40 nm² by 25 Å, with a dipole correction. Its k-mesh is 2×2 shifted for structures and 3×3 for energies, which are extrapolated from a Gaussian smearing of 0.2 eV. Each energy had a search for lower electronic states. rev-vdW-DF2's also tested for a magnet, and the other methods have spin only where it found one. In a bond or a structure the slab's atoms are marked (s) and the layer's (l), and z is from the slab's highest atom under the layer alone. Atoms count as bonded within 1.22 times the sum of their covalent radii plus 0.1 Å, and hollows of different stacking aren't told apart. Wavenumbers are with the slab held still, so by the reduced mass the stretch of a bond to one of its atoms is too low, by up to about half where that atom is much the lighter. The layer is held still too, so the stretch of a heavy atom's bond to one of its light atoms can be several times too low. The layer's copies are spectators, and whatever the equation names is added to them. Every structure has that same count, which stay whole on the slab but are arranged anew, and its energy is taken against the layer alone, as its own search arranged it, which needn't be the lowest way. What is added can squeeze the spectators into the rest of a small cell, which can cost more than on a wide face at this coverage. Only a metal atom that is added, bare or in a complex, may bond to spectators, and not if one of its ligands is their like. Any other bond to one counts as another species, and so as another step. Whether such a layer would form, or last at a process's temperature, isn't tested here.", "the_layer_alone_in_rev-vdW-DF2": {"copies_by_their_bonds": {"O to 2 Al and 1 Ta": 8, "O to 2 Al": 2, "O to 3 Al": 2}}, "known_errors": ["Against 9 binding energies of H, O and small molecules on Ru, Rh and Ir, derived from measurements, the mean absolute error was 0.33 eV (29% of the mean size) in rev-vdW-DF2, 0.49 (43%) in r²SCAN+rVV10, 0.33 (29%) in optB88-vdW and 0.29 (25%) in RPBE. In rev-vdW-DF2, all of them were too strong. RPBE's error is mostly that of NH₃ and two alkanes, which it binds too weakly or not at all. In rev-vdW-DF2, 7 differences between them of over 0.2 eV (0.61 on average) were 25% off, and 100% had the right sign. So rev-vdW-DF2 missed our pass mark (0.2 eV and 25%, with differences under 50% off and 85% right in sign). Trends between faces are barely tested. No measured case had a halogen, a precursor or a large ligand, or was on Mo or a compound.", "That check is of clean faces. Among spectators only two values were checked, water's binding among O on Ru and CO's barrier to burning among O on Rh (with 0.44 of a layer, against the measured 0.5), and the mean absolute error was 0.18 eV (20% of the mean size) in rev-vdW-DF2, 0.33 (37%) in r²SCAN+rVV10, 0.18 (21%) in optB88-vdW and 0.27 (30%) in RPBE. These are too few for a pass.", "A lower arrangement may exist. A fragment that is no step's reactant has seldom had such a start.", "Of 161 random states and tops on covered faces, a search twice as long from another seed found one lower by over 0.1 eV for 29 (18%), by 1.12 eV at most, and only a higher one for 25. It found one for 1 of the 2 that had none.", "In 14 random cases with no spin in the narrower cells, VASP's r²SCAN+rVV10 gave the saddles' heights over their two ends within 0.008 eV of this program's on average (1.0% of their mean size), and 0.04 eV at worst."], "search": "The learned potential PET-MAD relaxed 68 starts, and then 32 changes to the lowest. Some were set aside, as it broke up (2 starts). Another learned potential relaxed the lowest again. DFT relaxed 5 of the proposed structures.", "reaction": "2 CH4(g) + NH3(g) → N(CH3)2* + 2.5 H2(g)", "its_energy_eV": {"covered": {"rev-vdW-DF2": -0.02, "r²SCAN+rVV10": 0.07, "optB88-vdW": -0.18, "RPBE": 1.08, "range": "1.26 eV, 373% of their mean size (0.25 eV without RPBE)", "signs": "differ"}, "clean": {"rev-vdW-DF2": 0.61, "r²SCAN+rVV10": 0.83, "optB88-vdW": 0.52, "RPBE": 1.62}}, "rise_from_the_clean_face_eV": {"rev-vdW-DF2": -0.63, "r²SCAN+rVV10": -0.76, "optB88-vdW": -0.69, "RPBE": -0.54, "range": "0.22 eV, 34% of their mean size (0.13 eV without RPBE)", "signs": "agree"}, "in_rev-vdW-DF2": {"bonded": "N to 2 Al", "bonded_on_the_clean_face": "N to 2 Al", "bonds_to_the_slab_Å": {"N5–Al(s)": [1.97, 1.99]}, "own_bonds_Å": {"C1–H2": 1.1, "C1–H3": 1.1, "C1–H4": 1.1, "C1–N5": 1.49, "N5–C6": 1.49, "C6–H7": 1.1, "C6–H8": 1.09, "C6–H9": 1.1}, "bader_charge_e": -0.83, "bader_charges_e": {"C1": 0.29, "H2": 0.02, "H3": -0.02, "H4": 0.02, "N5": -1.51, "C6": 0.29, "H7": 0.03, "H8": 0.05, "H9": 0.01}, "work_function_eV": {"the_layer_alone": 5.08, "with_it": 4.7}, "wavenumbers_cm-1": "95 140 143 225 244 253 260 447 470 873 1011 1080 1084 1143 1203 1381 1406 1424 1436 1445 1461 2908 2929 2973 2978 2989 3059", "to_the_nearest_spectators_Å": ["H8–O(l) 2.80", "H8–O(l) 2.87", "N5–O(l) 2.91"], "structure_Å": "C1 0.00 0.00 2.30; H2 0.59 -0.26 3.20; H3 -0.29 -0.94 1.79; H4 -0.92 0.52 2.62; N5 0.80 0.86 1.38; C6 1.14 2.12 2.09; H7 0.22 2.69 2.32; H8 1.78 2.74 1.46; H9 1.67 1.91 3.03; Al(s) -0.20 1.03 -0.33; Al(s) 2.28 -0.01 0.42; O(l) 0.74 5.26 0.83; O(l) 3.61 4.49 0.10; O(l) 3.47 1.28 0.33"}, "notes_on_the_results": {"doubts": ["N(CH3)2*, with the layer, moves an atom of the slab by about 1.56 Å, so it doesn't simply lie on the face as that was cut."]}, "run_times": ["a search for a fragment's layers with the learned potential PET-MAD (117 atoms): 8,488 s on 16 vCPUs (AMD EPYC).", "anneals by molecular dynamics, and relaxations with a learned potential, and not DFT (96 atoms): 105 s on one shared H100.", "relaxations with a learned potential, and not DFT, 2 runs (96 to 105 atoms): 1 to 2 s each on one shared H100.", "rev-vdW-DF2 relaxation of a slab in our DFT code, 10 runs (96 to 105 atoms): 74 to 484 s each on 16 vCPUs (AMD EPYC, Intel Xeon).", "rev-vdW-DF2 single point on a slab in our DFT code, with a search for lower electronic states, 6 runs (96 to 105 atoms): 28 to 575 s each on 16 vCPUs (AMD EPYC, Intel Xeon).", "a search for a fragment's poses with the learned potential PET-MAD (93 atoms): 574 s on 16 vCPUs (AMD EPYC).", "a search for a fragment's poses among spectators with the learned potential PET-MAD (105 atoms): 536 s on 16 vCPUs (AMD EPYC).", "r²SCAN+rVV10 single point on a slab in our DFT code, with a search for lower electronic states, 3 runs (96 to 105 atoms): 190 to 515 s each on 16 vCPUs (AMD EPYC, Intel Xeon).", "optB88-vdW single point on a slab in our DFT code, with a search for lower electronic states, 3 runs (96 to 105 atoms): 68 to 133 s each on 16 vCPUs (AMD EPYC, Intel Xeon).", "RPBE single point on a slab in our DFT code, with a search for lower electronic states, 3 runs (96 to 105 atoms): 97 to 140 s each on 16 vCPUs (Intel Xeon).", "rev-vdW-DF2 force constants of an adsorbate by finite differences in our DFT code, 2 runs (105 atoms): 555 to 1,124 s each on 16 vCPUs (AMD EPYC, Intel Xeon)."]}